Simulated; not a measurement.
{"series": "added F (1/2 for each (1×1) cell), on bare bcc (110) faces of the class: metal", "what_changes": "the material, and with it the slab's cell and thickness", "about": "These values are gathered from the members' own records, and the series may have further members that aren't given here. A pair of members is compared in the methods that have both. The methods disagree on it if two put it in opposite orders, each by more than any stated margin, and it's otherwise too close to tell if one is within that margin. Signs are counted likewise. A percentage is null where the mean size is within the margin. Agreement between methods doesn't show that they're right.", "quantities": [{"quantity": "the mean energy of 1/2 F₂(g) → F(surface), in eV", "methods_and_checks": ["r²SCAN+rVV10, on the lowest structures that a search on learned potentials and DFT's relaxations found. A mean or a change counts from the starting surface. RPBE and rev-vdW-DF2 are single points on the r²SCAN+rVV10 structures and lattice, and of those only rev-vdW-DF2 has dispersion. The cell keeps the untreated lattice, so a modified layer can be strained. Energies have no zero-point, thermal or spin–orbit terms, and none is a barrier. Against measurements, r²SCAN+rVV10 overbound atoms on metals by a mean 12% of their bonds (28% for halogens), where RPBE erred by 5%, and its shifts of levels were off by 38%. Both missed our marks."], "members": [{"member": "bare Mo(110), at 7.2 per nm²", "note": "The added atoms lie on the surface, and break none of its back bonds.", "r²SCAN+rVV10": -4.38, "RPBE": -3.69, "rev-vdW-DF2": -4.08}, {"member": "bare Nb(110), at 6.5 per nm²", "note": "The added atoms lie on the surface, and break none of its back bonds.", "r²SCAN+rVV10": -5.17, "RPBE": -4.4, "rev-vdW-DF2": -4.79}, {"member": "bare W(110), at 7.1 per nm²", "note": "The added atoms lie on the surface, and break none of its back bonds.", "r²SCAN+rVV10": -4.22, "RPBE": -3.55, "rev-vdW-DF2": -3.96}], "agreement": {"margin": 0.03, "all methods": {"on_each_member's_sign": {"agree": 3, "disagree": 0}, "on_each_pair's_order": {"agree": 3, "disagree": 0}}, "RPBE against r²SCAN+rVV10": {"on_each_member's_sign": {"agree": 3, "disagree": 0}, "on_each_pair's_order": {"agree": 3, "disagree": 0}, "mean_difference": 0.71, "mean_absolute_difference_as_percent_of_the_mean_size": 15.5, "mean_absolute_difference_in_changes_between_members_as_percent_of_their_mean_size": 10.5}, "rev-vdW-DF2 against r²SCAN+rVV10": {"on_each_member's_sign": {"agree": 3, "disagree": 0}, "on_each_pair's_order": {"agree": 3, "disagree": 0}, "mean_difference": 0.313, "mean_absolute_difference_as_percent_of_the_mean_size": 6.8, "mean_absolute_difference_in_changes_between_members_as_percent_of_their_mean_size": 12.6}}}, {"quantity": "the change of the work function, in eV", "methods_and_checks": ["r²SCAN+rVV10, on the lowest structures that a search on learned potentials and DFT's relaxations found. A mean or a change counts from the starting surface. RPBE and rev-vdW-DF2 are single points on the r²SCAN+rVV10 structures and lattice, and of those only rev-vdW-DF2 has dispersion. The cell keeps the untreated lattice, so a modified layer can be strained. Energies have no zero-point, thermal or spin–orbit terms, and none is a barrier. Against measurements, r²SCAN+rVV10 overbound atoms on metals by a mean 12% of their bonds (28% for halogens), where RPBE erred by 5%, and its shifts of levels were off by 38%. Both missed our marks."], "members": [{"member": "bare Mo(110), at 7.2 per nm²", "r²SCAN+rVV10": 0.24, "RPBE": 0.27, "rev-vdW-DF2": 0.29}, {"member": "bare Nb(110), at 6.5 per nm²", "r²SCAN+rVV10": -0.19, "RPBE": -0.14, "rev-vdW-DF2": -0.07}, {"member": "bare W(110), at 7.1 per nm²", "r²SCAN+rVV10": 0.3, "RPBE": 0.3, "rev-vdW-DF2": 0.34}], "agreement": {"margin": 0.03, "all methods": {"on_each_member's_sign": {"agree": 3, "disagree": 0}, "on_each_pair's_order": {"agree": 2, "disagree": 0, "too_close_to_tell": 1}}, "RPBE against r²SCAN+rVV10": {"on_each_member's_sign": {"agree": 3, "disagree": 0}, "on_each_pair's_order": {"agree": 2, "disagree": 0, "too_close_to_tell": 1}, "mean_difference": 0.0267, "mean_absolute_difference_as_percent_of_the_mean_size": 11.0, "mean_absolute_difference_in_changes_between_members_as_percent_of_their_mean_size": 10.2}, "rev-vdW-DF2 against r²SCAN+rVV10": {"on_each_member's_sign": {"agree": 3, "disagree": 0}, "on_each_pair's_order": {"agree": 3, "disagree": 0}, "mean_difference": 0.07, "mean_absolute_difference_as_percent_of_the_mean_size": 28.8, "mean_absolute_difference_in_changes_between_members_as_percent_of_their_mean_size": 16.3}}}]}